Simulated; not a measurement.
{"formula": "K2BaPb3O8", "space_group": "R3m", "property": "effective masses", "method": {"name": "r²SCAN without spin–orbit coupling or phonons, as the bare bands' conductivity masses, averaged over each edge's carriers at 300 K", "program": "The DFT code and BoltzTraP2 26.3.1"}, "notes": ["A carrier's mass is the harmonic mean over directions.", "The distance to the next band is the least at one k-point, among the states within 0.1 eV of the edge.", "Coordinates of k are in the reciprocal axes of the conventional cell.", "The remaining notes are on the crystal's structure and ground state.", "The gap in r²SCAN is typically 20 to 30% too narrow, by our tests."], "caution": "Some of these results are doubtful; see the notes after them.", "values": {"electron_mass_mₑ": 0.43, "electron_masses_by_direction_mₑ": {"in the ab plane": 0.37, "along c": 0.66}, "electron_density_of_states_mass_mₑ": 0.43, "effective_density_of_conduction_states_at_300_K_per_cm3": 7.2e+18, "conduction_bottom_at": "Γ", "distance_to_the_next_conduction_band_eV": 2.31, "hole_mass_mₑ": 8.3, "hole_masses_by_direction_mₑ": {"in the ab plane": 6.8, "along c": 15}, "hole_density_of_states_mass_mₑ": 15, "effective_density_of_valence_states_at_300_K_per_cm3": 1.5e+21, "valence_top_at": "near k = (0.23, 0.39, 1)", "distance_to_the_next_valence_band_eV": 0.0}, "structure": {"cell": {"a": 6.802, "c": 18.881}, "sites": [["K", "3a", 0, 0, 0], ["K", "3a", 0, 0, 0.3726], ["Ba", "3a", 0, 0, 0.6195], ["Pb", "9b", 0.1678, 0.8322, 0.831], ["O", "3a", 0, 0, 0.2303], ["O", "3a", 0, 0, 0.7659], ["O", "9b", 0.1496, 0.8504, 0.1069], ["O", "9b", 0.1865, 0.8135, 0.5583]], "relaxed_in": "r²SCAN", "starting_structure": "a calculated one from the Alexandria database"}, "ground_state": {"method": "r²SCAN", "program": "dft", "energy_above_hull_meV_per_atom": 74, "magnetic_order": "none"}, "notes_on_the_results": {"notes": ["HSE06 puts the valence top at Γ, so the holes' masses may differ from these.", "The gap of these bands, 1.31 eV, is well under HSE06's with spin–orbit coupling, 2.22, so their edges may be other states than the real ones, or have other shapes."], "on_the_method": {"known_error": "We have no test on bands as narrow as its holes', whose masses depend strongly on the functional, and whose real carriers often hop as small polarons."}}, "run_times": {"this_property": ["r²SCAN single point with band energies, 3 runs (14 atoms, 50 k-points): from 12 s (bands at 8 k-points) to 23 s (bands at 32 k-points) on 4 vCPUs (Intel Xeon), summing to 47 s.", "r²SCAN single point with band energies, 4 runs (14 atoms, 50 k-points): from 17 s (bands at 89 k-points) to 39 s (bands at 175 k-points) on 16 vCPUs (Intel Xeon), summing to 1.7 min.", "BoltzTraP2, band interpolation and Boltzmann transport (14 atoms, 7 bands, 264 irreducible k-points): 17 s on 4 vCPUs (AMD EPYC).", "Together these used 31 vCPU-minutes."]}}